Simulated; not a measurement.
{"formula": "BaIn2(P2O7)2", "space_group": "C2/c", "property": "surface energy and band edges", "of": {"face": "(1 0 -1)", "terminations": ["half a plane of BaInO2, with O at 0.79 Å beneath it as cut", "half a plane of BaInO2, with O at 0.79 Å beneath it as cut"]}, "method": {"name": "r²SCAN on a slab", "program": "dft"}, "notes": ["The cut leaves half of one plane on each side, and a face that ends in a whole plane can have very different values.", "The cut breaks 8.7 Ba–O (2.82 to 3.35 Å) and 7.2 In–O (2.10 to 2.18 Å) bonds per nm², for the two new faces together.", "The slab's two sides end in the same planes, but their atoms may lie differently, so its energy and stress are their means, and any pair of numbers has one for each.", "The slab is bare and stoichiometric. A learned potential (PET-OMat) chose its cut and starting positions, from which r²SCAN relaxed it, with its middle held.", "The remaining notes are on the crystal's structure and ground state.", "The gap in r²SCAN is typically 20 to 30% too narrow, by our tests."], "caution": "Some of these results are doubtful; see the notes after them.", "values": {"mean_surface_energy_J_per_m2": null, "ionisation_energy_eV": null, "electron_affinity_eV": null}, "structure": {"cell": {"a": 10.946, "b": 10.685, "c": 9.914, "beta": 103.54}, "sites": [["Ba", "4c", 0.25, 0.25, 0], ["In", "4a", 0, 0, 0], ["In", "4e", 0, 0.4462, 0.25], ["P", "8f", 0.0559, 0.309, 0.5605], ["P", "8f", 0.2245, 0.0449, 0.3002], ["O", "8f", 0.0158, 0.1785, 0.5941], ["O", "8f", 0.0373, 0.402, 0.9017], ["O", "8f", 0.0683, 0.3198, 0.4129], ["O", "8f", 0.1347, 0.0863, 0.1666], ["O", "8f", 0.1637, 0.0143, 0.418], ["O", "8f", 0.187, 0.4386, 0.2143], ["O", "8f", 0.1905, 0.3301, 0.6639]], "relaxed_in": "r²SCAN", "starting_structure": "a calculated one from the Materials Project", "slab": {"atoms": 210, "thickness_A": 20.4, "surface_cell": {"a": 10.68, "b": 12.93, "gamma": 90.0}}}, "ground_state": {"method": "r²SCAN", "program": "dft", "energy_above_hull_meV_per_atom": 0, "magnetic_order": "none"}, "notes_on_the_results": {"notes": ["More than 3.5 Å below the face, neighbouring atoms move 1.4 Å against each other as the slab relaxes, so it may no longer be a piece of this crystal. So its figures are unreliable, and none is given as a value."], "on_the_method": {"known_error": "None applies, since it gives no value."}}, "run_times": {"this_property": ["The learned potential PET-OMat, first guess at the structure, which DFT may not use (42 atoms): 12 s on 4 vCPUs (AMD EPYC).", "The learned potential PET-OMat, screening and relaxations of candidate slabs, 5 runs (at most 128 atoms): from 4.5 min (1 face) to 18 min (12 faces) on 16 vCPUs (AMD EPYC), summing to 45 min.", "r²SCAN relaxation in a fixed cell, 4 runs (4 k-points, cell with vacuum): from 64 s (84 atoms, 6 steps) to 5.8 min (210 atoms, 10 steps) on 16 vCPUs (AMD EPYC), summing to 13 min.", "r²SCAN single point, 23 runs: from 12 s (42 atoms, 24 k-points) to 25 min (210 atoms, 24 k-points, cell with vacuum) on 16 vCPUs (AMD EPYC), summing to 2.3 h.", "r²SCAN single point (42 atoms, 20 k-points): 35 s on 4 vCPUs (AMD EPYC).", "r²SCAN single point with band energies, 2 runs (bands at 14 k-points, cell with vacuum): 2.6 min (126 atoms, 6 k-points) and 6.8 min (210 atoms, 4 k-points) on 16 vCPUs (AMD EPYC).", "r²SCAN single point with band energies, 2 runs (42 atoms, bands at 1 k-point): 20 s (12 k-points) and 26 s (18 k-points) on 4 vCPUs (AMD EPYC).", "HSE06 single point (42 atoms, 12 k-points): 24 s on 16 vCPUs (AMD EPYC).", "HSE06 single point (84 atoms, 4 k-points, cell with vacuum): 3.2 min on 16 vCPUs (AMD EPYC).", "Together these used 56 vCPU-hours.", "These runs were for 6 cuts of its faces together."]}}